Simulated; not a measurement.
{"material": "amorphous Ta₀.₆Nb₀.₄O₁.₅₂N₀.₆₅ on GaN", "family": "amorphous insulators on GaN and silicon carbide", "design": {"channel": "GaN", "host": "Ta", "guest": "Nb", "share": 0.4, "nitrogen": 0.3}, "what": "one periodic stack of amorphous Ta₀.₆Nb₀.₄O₁.₅₂N₀.₆₅ and GaN(0001), with two interfaces", "formula": "Ga120Nb14Ta21H18N145O59", "method": "Quenched from the melt with the learned potential PET-MAD, and partly relaxed in r²SCAN with the channel's inner planes held. The barriers use this stack's line-up, HSE06 edges for the channel, and dielectric-dependent PBE0 edges for the vibrating glass. The channel is two mirrored halves, whose backs are capped with hydrogen and face each other across a gap.", "check_against_measurements": {"summary": "Barriers for holes were compared with 18 photoemission values from three groups, mostly of simple oxides on GaN. A change of insulator within one group's values was 0.63 eV off, against 1.03 eV for predicting no change, but among the metal oxides alone it was hardly better than predicting no change. Barriers for electrons failed the same check (1.6 eV off, no better than no change), and oxynitrides, the interface's own dipole and the other properties are unchecked.", "properties": {"barrier for holes": {"bar": "missed, with an error in a change of 0.63 eV, where 0.5 was allowed and predicting no change gives 1.03", "least_change_taken_as_resolved": "0.65 eV"}}, "failed": {"barrier for electrons": "an error in a change of 1.63 eV, against a bar of 0.50 and 1.60 for predicting no change"}}, "known_limit": "Against 12 measured cases on GaN and SiC, ten of this method's conduction edges were within about 0.8 eV, as often high as low. MgO's was about 3 eV too low, and that of an oxide of Al and Ti 1.5 eV too high. So a change in the barrier for electrons between insulators was no better than predicting none.", "caveats": ["By our own rule, a cell is partly crystallised if its cations' strongest Bragg peak is over half a perfect crystal's. Glassy ones have 0.15 to 0.4 of it, and some lie between.", "The hybrid's gaps of these glasses can miss those of real films by about 2 eV either way. Silica's is 9.9 eV against a measured 8.9 (Afanas'ev and Stesmans, 2000), and MgO's barriers on GaN are 2.3 eV for holes and 0.1 for electrons, against a measured 1.2 and 2.8 (Supardan and colleagues, 2019)."], "against_photoemission": "This very pair wasn't compared. In the check's Ta₂O₅ on GaN, the insulator's conduction edge over the channel's valence edge is 0.78 eV above one group's measured value, and the barrier for holes is 0.44 eV above one group's measured value. Nitrogen moves the valence edge, and this design may miss by another amount.", "quench_ps": 13.8, "partly_crystallised": false, "strongest_bragg_peak_of_the_cations": 0.335, "barriers_ev": {"electrons": 0.177, "holes": 0.17}, "r2scan_gap_at_one_k_point_ev": 1.556, "largest_force_left_ev_angstrom": 0.389, "structure_from_learned_potential": {"lattice_angstrom": [[9.567, 5.524, 0.0], [-9.567, 5.524, 0.0], [0.0, 0.0, 47.541]], "sites_fractional": [["Ga", 0.9972, 0.4974, 0.5905], ["Ga", 0.1611, 0.8297, 0.5913], ["Ga", 0.004, 0.0032, 0.5904], ["Ga", 0.1595, 0.33, 0.5916], ["Ga", 0.3298, 0.6658, 0.5895], ["Ga", 0.3345, 0.1724, 0.5921], ["Ga", 0.4966, 0.4992, 0.5882], ["Ga", 0.6698, 0.8383, 0.5865], ["Ga", 0.4993, 0.0011, 0.5911], ["Ga", 0.6651, 0.3361, 0.5937], ["Ga", 0.8305, 0.6682, 0.5911], ["Ga", 0.8297, 0.1687, 0.5893], ["N", 0.1629, 0.6655, 0.5762], ["N", 0.33, 0.001, 0.5794], ["N", 0.1699, 0.1705, 0.5766], ["N", 0.3273, 0.4968, 0.5773], ["N", 0.4969, 0.8333, 0.5763], ["N", 0.4985, 0.3336, 0.5767], ["N", 0.6643, 0.6662, 0.5756], ["N", 0.8395, 0.0066, 0.5758], ["N", 0.6628, 0.1694, 0.577], ["N", 0.832, 0.5017, 0.5781], ["N", 0.9972, 0.8329, 0.5772], ["N", 0.9973, 0.3331, 0.5763], ["Ga", 0.1656, 0.6663, 0.5356], ["Ga", 0.3327, 0.0004, 0.5367], ["Ga", 0.1678, 0.1677, 0.536], ["Ga", 0.3318, 0.499, 0.5358], ["Ga", 0.4989, 0.8334, 0.5354], ["Ga", 0.4999, 0.3325, 0.5359], ["Ga", 0.6668, 0.6661, 0.535], ["Ga", 0.8355, 0.002, 0.5351], ["Ga", 0.666, 0.1676, 0.5361], ["Ga", 0.8328, 0.4998, 0.5366], ["Ga", 0.9996, 0.8331, 0.536], ["Ga", 0.0001, 0.3335, 0.5356], ["N", 0.0, 0.5, 0.5221], ["N", 0.1667, 0.8333, 0.5221], ["N", 0.0, 0.0, 0.5221], ["N", 0.1667, 0.3333, 0.5221], ["N", 0.3333, 0.6667, 0.5221], ["N", 0.3333, 0.1667, 0.5221], ["N", 0.5, 0.5, 0.5221], ["N", 0.6667, 0.8333, 0.5221], ["N", 0.5, 0.0, 0.5221], ["N", 0.6667, 0.3333, 0.5221], ["N", 0.8333, 0.6667, 0.5221], ["N", 0.8333, 0.1667, 0.5221], ["Ga", 0.0, 0.5, 0.4809], ["Ga", 0.1667, 0.8333, 0.4809], ["Ga", 0.0, 0.0, 0.4809], ["Ga", 0.1667, 0.3333, 0.4809], ["Ga", 0.3333, 0.6667, 0.4809], ["Ga", 0.3333, 0.1667, 0.4809], ["Ga", 0.5, 0.5, 0.4809], ["Ga", 0.6667, 0.8333, 0.4809], ["Ga", 0.5, 0.0, 0.4809], ["Ga", 0.6667, 0.3333, 0.4809], ["Ga", 0.8333, 0.6667, 0.4809], ["Ga", 0.8333, 0.1667, 0.4809], ["N", 0.1667, 0.6667, 0.4675], ["N", 0.3333, 1.0, 0.4675], ["N", 0.1667, 0.1667, 0.4675], ["N", 0.3333, 0.5, 0.4675], ["N", 0.5, 0.8333, 0.4675], ["N", 0.5, 0.3333, 0.4675], ["N", 0.6667, 0.6667, 0.4675], ["N", 0.8333, 1.0, 0.4675], ["N", 0.6667, 0.1667, 0.4675], ["N", 0.8333, 0.5, 0.4675], ["N", 0.0, 0.8333, 0.4675], ["N", 1.0, 0.3333, 0.4675], ["Ga", 0.1667, 0.6667, 0.4263], ["Ga", 0.3333, 1.0, 0.4263], ["Ga", 0.1667, 0.1667, 0.4263], ["Ga", 0.3333, 0.5, 0.4263], ["Ga", 0.5, 0.8333, 0.4263], ["Ga", 0.5, 0.3333, 0.4263], ["Ga", 0.6667, 0.6667, 0.4263], ["Ga", 0.8333, 1.0, 0.4263], ["Ga", 0.6667, 0.1667, 0.4263], ["Ga", 0.8333, 0.5, 0.4263], ["Ga", 0.0, 0.8333, 0.4263], ["Ga", 1.0, 0.3333, 0.4263], ["N", 0.0, 0.5, 0.4128], ["N", 0.1667, 0.8333, 0.4128], ["N", 0.0, 0.0, 0.4128], ["N", 0.1667, 0.3333, 0.4128], ["N", 0.3333, 0.6667, 0.4128], ["N", 0.3333, 0.1667, 0.4128], ["N", 0.5, 0.5, 0.4128], ["N", 0.6667, 0.8333, 0.4128], ["N", 0.5, 0.0, 0.4128], ["N", 0.6667, 0.3333, 0.4128], ["N", 0.8333, 0.6667, 0.4128], ["N", 0.8333, 0.1667, 0.4128], ["Ga", 0.0, 0.5, 0.3717], ["Ga", 0.1667, 0.8333, 0.3717], ["Ga", 0.0, 0.0, 0.3717], ["Ga", 0.1667, 0.3333, 0.3717], ["Ga", 0.3333, 0.6667, 0.3717], ["Ga", 0.3333, 0.1667, 0.3717], ["Ga", 0.5, 0.5, 0.3717], ["Ga", 0.6667, 0.8333, 0.3717], ["Ga", 0.5, 0.0, 0.3717], ["Ga", 0.6667, 0.3333, 0.3717], ["Ga", 0.8333, 0.6667, 0.3717], ["Ga", 0.8333, 0.1667, 0.3717], ["N", 0.1667, 0.6667, 0.3582], ["N", 0.3333, 1.0, 0.3582], ["N", 0.1667, 0.1667, 0.3582], ["N", 0.3333, 0.5, 0.3582], ["N", 0.5, 0.8333, 0.3582], ["N", 0.5, 0.3333, 0.3582], ["N", 0.6667, 0.6667, 0.3582], ["N", 0.8333, 1.0, 0.3582], ["N", 0.6667, 0.1667, 0.3582], ["N", 0.8333, 0.5, 0.3582], ["N", 0.0, 0.8333, 0.3582], ["N", 1.0, 0.3333, 0.3582], ["H", 0.3333, 1.0, 0.3367], ["H", 0.1667, 0.1667, 0.3367], ["H", 0.3333, 0.5, 0.3367], ["H", 0.5, 0.8333, 0.3367], ["H", 0.6667, 0.6667, 0.3367], ["H", 0.6667, 0.1667, 0.3367], ["H", 0.8333, 0.5, 0.3367], ["H", 0.0, 0.8333, 0.3367], ["H", 1.0, 0.3333, 0.3367], ["Ga", 0.0008, 0.5017, 0.0007], ["Ga", 0.1683, 0.834, 0.0009], ["Ga", 0.0032, 0.0031, 0.9995], ["Ga", 0.1677, 0.3368, 0.0002], ["Ga", 0.3343, 0.669, 0.001], ["Ga", 0.334, 0.1656, 0.0019], ["Ga", 0.4985, 0.5005, 0.9986], ["Ga", 0.6686, 0.8352, 0.0005], ["Ga", 0.5018, 0.003, 0.001], ["Ga", 0.6675, 0.3349, 0.0015], ["Ga", 0.8366, 0.6702, 0.0017], ["Ga", 0.8371, 0.1698, 0.9984], ["N", 0.1671, 0.6668, 0.0142], ["N", 0.3345, 0.9989, 0.0143], ["N", 0.1701, 0.171, 0.0138], ["N", 0.3357, 0.5025, 0.0135], ["N", 0.5015, 0.8352, 0.014], ["N", 0.5011, 0.3359, 0.0131], ["N", 0.6661, 0.6662, 0.0125], ["N", 0.8341, 0.0029, 0.0128], ["N", 0.6702, 0.1681, 0.0132], ["N", 0.834, 0.5017, 0.0142], ["N", 0.003, 0.8381, 0.0141], ["N", 0.9993, 0.3341, 0.0138], ["Ga", 0.1667, 0.6665, 0.0549], ["Ga", 0.3335, 0.9994, 0.0551], ["Ga", 0.1668, 0.1672, 0.0547], ["Ga", 0.3337, 0.5001, 0.0545], ["Ga", 0.5002, 0.8335, 0.0548], ["Ga", 0.5003, 0.3342, 0.0546], ["Ga", 0.6661, 0.6663, 0.0543], ["Ga", 0.8337, 0.0009, 0.0542], ["Ga", 0.6678, 0.1666, 0.0545], ["Ga", 0.8339, 0.5002, 0.055], ["Ga", 0.0008, 0.8347, 0.0548], ["Ga", 0.9996, 0.3331, 0.0546], ["N", 0.0, 0.5, 0.0681], ["N", 0.1667, 0.8333, 0.0681], ["N", 0.0, 0.0, 0.0681], ["N", 0.1667, 0.3333, 0.0681], ["N", 0.3333, 0.6667, 0.0681], ["N", 0.3333, 0.1667, 0.0681], ["N", 0.5, 0.5, 0.0681], ["N", 0.6667, 0.8333, 0.0681], ["N", 0.5, 0.0, 0.0681], ["N", 0.6667, 0.3333, 0.0681], ["N", 0.8333, 0.6667, 0.0681], ["N", 0.8333, 0.1667, 0.0681], ["Ga", 0.0, 0.5, 0.1093], ["Ga", 0.1667, 0.8333, 0.1093], ["Ga", 0.0, 0.0, 0.1093], ["Ga", 0.1667, 0.3333, 0.1093], ["Ga", 0.3333, 0.6667, 0.1093], ["Ga", 0.3333, 0.1667, 0.1093], ["Ga", 0.5, 0.5, 0.1093], ["Ga", 0.6667, 0.8333, 0.1093], ["Ga", 0.5, 0.0, 0.1093], ["Ga", 0.6667, 0.3333, 0.1093], ["Ga", 0.8333, 0.6667, 0.1093], ["Ga", 0.8333, 0.1667, 0.1093], ["N", 0.1667, 0.6667, 0.1227], ["N", 0.3333, 1.0, 0.1227], ["N", 0.1667, 0.1667, 0.1227], ["N", 0.3333, 0.5, 0.1227], ["N", 0.5, 0.8333, 0.1227], ["N", 0.5, 0.3333, 0.1227], ["N", 0.6667, 0.6667, 0.1227], ["N", 0.8333, 1.0, 0.1227], ["N", 0.6667, 0.1667, 0.1227], ["N", 0.8333, 0.5, 0.1227], ["N", 0.0, 0.8333, 0.1227], ["N", 1.0, 0.3333, 0.1227], ["Ga", 0.1667, 0.6667, 0.1639], ["Ga", 0.3333, 1.0, 0.1639], ["Ga", 0.1667, 0.1667, 0.1639], ["Ga", 0.3333, 0.5, 0.1639], ["Ga", 0.5, 0.8333, 0.1639], ["Ga", 0.5, 0.3333, 0.1639], ["Ga", 0.6667, 0.6667, 0.1639], ["Ga", 0.8333, 1.0, 0.1639], ["Ga", 0.6667, 0.1667, 0.1639], ["Ga", 0.8333, 0.5, 0.1639], ["Ga", 0.0, 0.8333, 0.1639], ["Ga", 1.0, 0.3333, 0.1639], ["N", 0.0, 0.5, 0.1774], ["N", 0.1667, 0.8333, 0.1774], ["N", 0.0, 0.0, 0.1774], ["N", 0.1667, 0.3333, 0.1774], ["N", 0.3333, 0.6667, 0.1774], ["N", 0.3333, 0.1667, 0.1774], ["N", 0.5, 0.5, 0.1774], ["N", 0.6667, 0.8333, 0.1774], ["N", 0.5, 0.0, 0.1774], ["N", 0.6667, 0.3333, 0.1774], ["N", 0.8333, 0.6667, 0.1774], ["N", 0.8333, 0.1667, 0.1774], ["Ga", 0.0, 0.5, 0.2185], ["Ga", 0.1667, 0.8333, 0.2185], ["Ga", 0.0, 0.0, 0.2185], ["Ga", 0.1667, 0.3333, 0.2185], ["Ga", 0.3333, 0.6667, 0.2185], ["Ga", 0.3333, 0.1667, 0.2185], ["Ga", 0.5, 0.5, 0.2185], ["Ga", 0.6667, 0.8333, 0.2185], ["Ga", 0.5, 0.0, 0.2185], ["Ga", 0.6667, 0.3333, 0.2185], ["Ga", 0.8333, 0.6667, 0.2185], ["Ga", 0.8333, 0.1667, 0.2185], ["N", 0.1667, 0.6667, 0.232], ["N", 0.3333, 1.0, 0.232], ["N", 0.1667, 0.1667, 0.232], ["N", 0.3333, 0.5, 0.232], ["N", 0.5, 0.8333, 0.232], ["N", 0.5, 0.3333, 0.232], ["N", 0.6667, 0.6667, 0.232], ["N", 0.8333, 1.0, 0.232], ["N", 0.6667, 0.1667, 0.232], ["N", 0.8333, 0.5, 0.232], ["N", 0.0, 0.8333, 0.232], ["N", 1.0, 0.3333, 0.232], ["H", 0.3333, 1.0, 0.2534], ["H", 0.1667, 0.1667, 0.2534], ["H", 0.3333, 0.5, 0.2534], ["H", 0.5, 0.8333, 0.2534], ["H", 0.6667, 0.6667, 0.2534], ["H", 0.6667, 0.1667, 0.2534], ["H", 0.8333, 0.5, 0.2534], ["H", 0.0, 0.8333, 0.2534], ["H", 1.0, 0.3333, 0.2534], ["O", 0.52, 0.995, 0.6296], ["O", 0.6044, 0.3511, 0.7665], ["O", 0.3022, 0.7469, 0.6793], ["Ta", 0.971, 0.2903, 0.6549], ["N", 0.3676, 0.2816, 0.8622], ["N", 0.2862, 0.4867, 0.9093], ["O", 0.8493, 0.0367, 0.7382], ["Ta", 0.4452, 0.4535, 0.9213], ["N", 0.0757, 0.2385, 0.6869], ["Ta", 0.6537, 0.971, 0.649], ["O", 0.6773, 0.0708, 0.787], ["N", 0.1102, 0.5877, 0.9077], ["Nb", 0.0452, 0.1852, 0.9396], ["Nb", 0.9946, 0.4598, 0.7123], ["N", 0.9978, 0.5075, 0.9598], ["O", 0.9836, 0.1974, 0.7876], ["O", 0.1881, 0.4804, 0.7226], ["Nb", 0.5062, 0.8454, 0.9441], ["O", 0.1629, 0.0758, 0.802], ["Ta", 0.2257, 0.561, 0.8753], ["N", 0.6368, 0.3524, 0.6316], ["O", 0.5654, 0.7923, 0.6704], ["O", 0.8134, 0.1695, 0.6286], ["Nb", 0.2596, 0.9715, 0.8067], ["O", 0.8209, 0.3342, 0.7763], ["Ta", 0.8039, 0.4903, 0.7609], ["O", 0.0001, 0.1758, 0.8984], ["N", 0.3361, 0.9735, 0.9077], ["O", 0.838, 0.8229, 0.7039], ["O", 0.6816, 0.3269, 0.9625], ["N", 0.8213, 0.0723, 0.6749], ["Ta", 0.1605, 0.2048, 0.8787], ["O", 0.5635, 0.0138, 0.6907], ["Nb", 0.422, 0.9368, 0.8777], ["O", 0.3276, 0.325, 0.6777], ["O", 0.3348, 0.983, 0.8415], ["O", 0.556, 0.1428, 0.8738], ["O", 0.0271, 0.68, 0.6829], ["N", 0.3405, 0.809, 0.7367], ["O", 0.1545, 0.7867, 0.7933], ["O", 0.3436, 0.2126, 0.6326], ["O", 0.8586, 0.2061, 0.9575], ["O", 0.1526, 0.8115, 0.9622], ["O", 0.347, 0.139, 0.9639], ["O", 0.9348, 0.6806, 0.8635], ["Ta", 0.832, 0.3558, 0.9413], ["Nb", 0.548, 0.2793, 0.8525], ["O", 0.2854, 0.7487, 0.8659], ["O", 0.2983, 0.6495, 0.6279], ["O", 0.0903, 0.4799, 0.6759], ["Ta", 0.9311, 0.0515, 0.7009], ["O", 0.578, 0.9036, 0.8523], ["Nb", 0.36, 0.139, 0.926], ["N", 0.5687, 0.4716, 0.8279], ["O", 0.5775, 0.6075, 0.904], ["N", 0.1538, 0.3581, 0.9607], ["O", 0.5107, 0.3173, 0.9151], ["N", 0.1919, 0.2247, 0.7435], ["O", 0.8383, 0.5866, 0.7985], ["N", 0.0832, 0.0077, 0.6828], ["Nb", 0.5963, 0.7808, 0.8735], ["Ta", 0.4516, 0.8254, 0.7041], ["O", 0.5612, 0.7558, 0.7232], ["O", 0.0627, 0.024, 0.6273], ["Ta", 0.5193, 0.3594, 0.6573], ["O", 0.7558, 0.7454, 0.8487], ["N", 0.0093, 0.0397, 0.9612], ["O", 0.5649, 0.2178, 0.8175], ["O", 0.0058, 0.4758, 0.6298], ["Nb", 0.5752, 0.1741, 0.7782], ["O", 0.2915, 0.3858, 0.8011], ["Ta", 0.6679, 0.2213, 0.7018], ["O", 0.5117, 0.998, 0.9616], ["Ta", 0.2512, 0.3574, 0.7133], ["O", 0.8023, 0.6847, 0.6297], ["N", 0.6967, 0.8612, 0.6255], ["O", 0.8639, 0.6809, 0.9634], ["O", 0.4778, 0.4862, 0.9593], ["N", 0.116, 0.2918, 0.6314], ["O", 0.6485, 0.8334, 0.9615], ["Nb", 0.6469, 0.68, 0.6454], ["N", 0.5105, 0.846, 0.9035], ["O", 0.1014, 0.8723, 0.7333], ["O", 0.9991, 0.82, 0.9115], ["O", 0.5016, 0.5207, 0.6283], ["N", 0.34, 0.684, 0.9602], ["Ta", 0.9998, 0.6928, 0.9399], ["N", 0.2325, 0.209, 0.9173], ["Ta", 0.0102, 0.8284, 0.6977], ["Ta", 0.1718, 0.7698, 0.7526], ["O", 0.1816, 0.3616, 0.8569], ["O", 0.7876, 0.8773, 0.8924], ["O", 0.0447, 0.4876, 0.8564], ["O", 0.8446, 0.3112, 0.9019], ["O", 0.7427, 0.6141, 0.744], ["Ta", 0.1688, 0.1702, 0.6528], ["N", 0.5384, 0.2621, 0.6896], ["O", 0.8459, 0.5257, 0.9184], ["O", 0.789, 0.4128, 0.7227], ["O", 0.9345, 0.2939, 0.7313], ["N", 0.6268, 0.5638, 0.6791], ["Ta", 0.1619, 0.2233, 0.7818], ["N", 0.3822, 0.0374, 0.7769], ["O", 0.4463, 0.4751, 0.7255], ["N", 0.0183, 0.5871, 0.7452], ["O", 0.1384, 0.7817, 0.6292], ["N", 0.4236, 0.6045, 0.8575], ["N", 0.7402, 0.4283, 0.8595], ["Nb", 0.1919, 0.5315, 0.9393], ["Ta", 0.386, 0.4374, 0.8378], ["Ta", 0.9225, 0.8415, 0.878], ["O", 0.0687, 0.0148, 0.8642], ["Nb", 0.8302, 0.164, 0.7629], ["O", 0.8414, 0.3265, 0.6811], ["Ta", 0.764, 0.5837, 0.8341], ["Nb", 0.6221, 0.6253, 0.7167], ["O", 0.645, 0.1482, 0.7402], ["Ta", 0.1598, 0.65, 0.6497], ["Nb", 0.9125, 0.4824, 0.8819]]}, "structure_after_r2scan": {"lattice_angstrom": [[9.567, 5.524, 0.0], [-9.567, 5.524, 0.0], [0.0, 0.0, 47.541]], "sites_fractional": [["Ga", 0.001, 0.4991, 0.5894], ["Ga", 0.1656, 0.8319, 0.5896], ["Ga", 0.0044, 0.002, 0.5901], ["Ga", 0.1641, 0.3305, 0.5909], ["Ga", 0.3318, 0.6662, 0.5894], ["Ga", 0.3363, 0.1717, 0.592], ["Ga", 0.4984, 0.4998, 0.5878], ["Ga", 0.6724, 0.8367, 0.5876], ["Ga", 0.5037, 0.0006, 0.5912], ["Ga", 0.6659, 0.3346, 0.5934], ["Ga", 0.8322, 0.6668, 0.5908], ["Ga", 0.8329, 0.1679, 0.5897], ["N", 0.1654, 0.666, 0.5756], ["N", 0.3355, 0.0028, 0.5789], ["N", 0.1711, 0.1686, 0.5765], ["N", 0.3298, 0.4981, 0.5767], ["N", 0.5005, 0.833, 0.5766], ["N", 0.4998, 0.3335, 0.5767], ["N", 0.6669, 0.6661, 0.5755], ["N", 0.8401, 0.0056, 0.576], ["N", 0.6665, 0.1692, 0.5772], ["N", 0.8337, 0.5004, 0.578], ["N", 0.9987, 0.8327, 0.5771], ["N", 0.9997, 0.3329, 0.5763], ["Ga", 0.1661, 0.6662, 0.5352], ["Ga", 0.334, 0.0011, 0.5366], ["Ga", 0.1678, 0.1674, 0.5358], ["Ga", 0.3322, 0.4993, 0.5356], ["Ga", 0.4996, 0.8334, 0.5356], ["Ga", 0.5, 0.3326, 0.5359], ["Ga", 0.6671, 0.6665, 0.535], ["Ga", 0.8352, 0.0016, 0.5353], ["Ga", 0.6666, 0.1676, 0.5362], ["Ga", 0.8328, 0.4997, 0.5364], ["Ga", 0.9994, 0.8331, 0.5359], ["Ga", 0.0001, 0.3332, 0.5355], ["N", 0.0, 0.5, 0.5221], ["N", 0.1667, 0.8333, 0.5221], ["N", 0.0, 0.0, 0.5221], ["N", 0.1667, 0.3333, 0.5221], ["N", 0.3333, 0.6667, 0.5221], ["N", 0.3333, 0.1667, 0.5221], ["N", 0.5, 0.5, 0.5221], ["N", 0.6667, 0.8333, 0.5221], ["N", 0.5, 0.0, 0.5221], ["N", 0.6667, 0.3333, 0.5221], ["N", 0.8333, 0.6667, 0.5221], ["N", 0.8333, 0.1667, 0.5221], ["Ga", 0.0, 0.5, 0.4809], ["Ga", 0.1667, 0.8333, 0.4809], ["Ga", 0.0, 0.0, 0.4809], ["Ga", 0.1667, 0.3333, 0.4809], ["Ga", 0.3333, 0.6667, 0.4809], ["Ga", 0.3333, 0.1667, 0.4809], ["Ga", 0.5, 0.5, 0.4809], ["Ga", 0.6667, 0.8333, 0.4809], ["Ga", 0.5, 0.0, 0.4809], ["Ga", 0.6667, 0.3333, 0.4809], ["Ga", 0.8333, 0.6667, 0.4809], ["Ga", 0.8333, 0.1667, 0.4809], ["N", 0.1667, 0.6667, 0.4675], ["N", 0.3333, 1.0, 0.4675], ["N", 0.1667, 0.1667, 0.4675], ["N", 0.3333, 0.5, 0.4675], ["N", 0.5, 0.8333, 0.4675], ["N", 0.5, 0.3333, 0.4675], ["N", 0.6667, 0.6667, 0.4675], ["N", 0.8333, 1.0, 0.4675], ["N", 0.6667, 0.1667, 0.4675], ["N", 0.8333, 0.5, 0.4675], ["N", 0.0, 0.8333, 0.4675], ["N", 1.0, 0.3333, 0.4675], ["Ga", 0.1667, 0.6667, 0.4263], ["Ga", 0.3333, 1.0, 0.4263], ["Ga", 0.1667, 0.1667, 0.4263], ["Ga", 0.3333, 0.5, 0.4263], ["Ga", 0.5, 0.8333, 0.4263], ["Ga", 0.5, 0.3333, 0.4263], ["Ga", 0.6667, 0.6667, 0.4263], ["Ga", 0.8333, 1.0, 0.4263], ["Ga", 0.6667, 0.1667, 0.4263], ["Ga", 0.8333, 0.5, 0.4263], ["Ga", 0.0, 0.8333, 0.4263], ["Ga", 1.0, 0.3333, 0.4263], ["N", 0.0, 0.5, 0.4128], ["N", 0.1667, 0.8333, 0.4128], ["N", 0.0, 0.0, 0.4128], ["N", 0.1667, 0.3333, 0.4128], ["N", 0.3333, 0.6667, 0.4128], ["N", 0.3333, 0.1667, 0.4128], ["N", 0.5, 0.5, 0.4128], ["N", 0.6667, 0.8333, 0.4128], ["N", 0.5, 0.0, 0.4128], ["N", 0.6667, 0.3333, 0.4128], ["N", 0.8333, 0.6667, 0.4128], ["N", 0.8333, 0.1667, 0.4128], ["Ga", 0.0, 0.5, 0.3717], ["Ga", 0.1667, 0.8333, 0.3717], ["Ga", 0.0, 0.0, 0.3717], ["Ga", 0.1667, 0.3333, 0.3717], ["Ga", 0.3333, 0.6667, 0.3717], ["Ga", 0.3333, 0.1667, 0.3717], ["Ga", 0.5, 0.5, 0.3717], ["Ga", 0.6667, 0.8333, 0.3717], ["Ga", 0.5, 0.0, 0.3717], ["Ga", 0.6667, 0.3333, 0.3717], ["Ga", 0.8333, 0.6667, 0.3717], ["Ga", 0.8333, 0.1667, 0.3717], ["N", 0.1667, 0.6667, 0.3582], ["N", 0.3333, 1.0, 0.3582], ["N", 0.1667, 0.1667, 0.3582], ["N", 0.3333, 0.5, 0.3582], ["N", 0.5, 0.8333, 0.3582], ["N", 0.5, 0.3333, 0.3582], ["N", 0.6667, 0.6667, 0.3582], ["N", 0.8333, 1.0, 0.3582], ["N", 0.6667, 0.1667, 0.3582], ["N", 0.8333, 0.5, 0.3582], ["N", 0.0, 0.8333, 0.3582], ["N", 1.0, 0.3333, 0.3582], ["H", 0.3333, 1.0, 0.3367], ["H", 0.1667, 0.1667, 0.3367], ["H", 0.3333, 0.5, 0.3367], ["H", 0.5, 0.8333, 0.3367], ["H", 0.6667, 0.6667, 0.3367], ["H", 0.6667, 0.1667, 0.3367], ["H", 0.8333, 0.5, 0.3367], ["H", 0.0, 0.8333, 0.3367], ["H", 1.0, 0.3333, 0.3367], ["Ga", 0.0004, 0.4991, 0.0004], ["Ga", 0.1671, 0.8318, 0.0004], ["Ga", 0.0023, 0.0014, 0.9988], ["Ga", 0.1665, 0.3341, 0.9994], ["Ga", 0.3337, 0.6671, 0.0007], ["Ga", 0.3334, 0.1634, 0.0016], ["Ga", 0.4982, 0.4981, 0.9985], ["Ga", 0.668, 0.8334, 0.0001], ["Ga", 0.5011, 0.0013, 0.0001], ["Ga", 0.6673, 0.3328, 0.0013], ["Ga", 0.8354, 0.6678, 0.0014], ["Ga", 0.8365, 0.1676, 0.9986], ["N", 0.1665, 0.6651, 0.014], ["N", 0.3339, 0.9964, 0.0141], ["N", 0.1691, 0.1686, 0.0134], ["N", 0.3346, 0.5001, 0.0132], ["N", 0.5011, 0.8339, 0.0137], ["N", 0.5007, 0.3336, 0.013], ["N", 0.6654, 0.6647, 0.0125], ["N", 0.8337, 0.0009, 0.0127], ["N", 0.6692, 0.1657, 0.0131], ["N", 0.8337, 0.4999, 0.0141], ["N", 0.002, 0.836, 0.0137], ["N", 0.9992, 0.3321, 0.0138], ["Ga", 0.1666, 0.6664, 0.0548], ["Ga", 0.3334, 0.9989, 0.0549], ["Ga", 0.1666, 0.1672, 0.0544], ["Ga", 0.3333, 0.4997, 0.0543], ["Ga", 0.5, 0.8335, 0.0546], ["Ga", 0.5002, 0.3339, 0.0545], ["Ga", 0.666, 0.6662, 0.0542], ["Ga", 0.8336, 0.0007, 0.0541], ["Ga", 0.6675, 0.1661, 0.0544], ["Ga", 0.8338, 0.5, 0.0549], ["Ga", 0.0007, 0.8344, 0.0546], ["Ga", 0.9997, 0.333, 0.0545], ["N", 0.0, 0.5, 0.0681], ["N", 0.1667, 0.8333, 0.0681], ["N", 0.0, 0.0, 0.0681], ["N", 0.1667, 0.3333, 0.0681], ["N", 0.3333, 0.6667, 0.0681], ["N", 0.3333, 0.1667, 0.0681], ["N", 0.5, 0.5, 0.0681], ["N", 0.6667, 0.8333, 0.0681], ["N", 0.5, 0.0, 0.0681], ["N", 0.6667, 0.3333, 0.0681], ["N", 0.8333, 0.6667, 0.0681], ["N", 0.8333, 0.1667, 0.0681], ["Ga", 0.0, 0.5, 0.1093], ["Ga", 0.1667, 0.8333, 0.1093], ["Ga", 0.0, 0.0, 0.1093], ["Ga", 0.1667, 0.3333, 0.1093], ["Ga", 0.3333, 0.6667, 0.1093], ["Ga", 0.3333, 0.1667, 0.1093], ["Ga", 0.5, 0.5, 0.1093], ["Ga", 0.6667, 0.8333, 0.1093], ["Ga", 0.5, 0.0, 0.1093], ["Ga", 0.6667, 0.3333, 0.1093], ["Ga", 0.8333, 0.6667, 0.1093], ["Ga", 0.8333, 0.1667, 0.1093], ["N", 0.1667, 0.6667, 0.1227], ["N", 0.3333, 1.0, 0.1227], ["N", 0.1667, 0.1667, 0.1227], ["N", 0.3333, 0.5, 0.1227], ["N", 0.5, 0.8333, 0.1227], ["N", 0.5, 0.3333, 0.1227], ["N", 0.6667, 0.6667, 0.1227], ["N", 0.8333, 1.0, 0.1227], ["N", 0.6667, 0.1667, 0.1227], ["N", 0.8333, 0.5, 0.1227], ["N", 0.0, 0.8333, 0.1227], ["N", 1.0, 0.3333, 0.1227], ["Ga", 0.1667, 0.6667, 0.1639], ["Ga", 0.3333, 1.0, 0.1639], ["Ga", 0.1667, 0.1667, 0.1639], ["Ga", 0.3333, 0.5, 0.1639], ["Ga", 0.5, 0.8333, 0.1639], ["Ga", 0.5, 0.3333, 0.1639], ["Ga", 0.6667, 0.6667, 0.1639], ["Ga", 0.8333, 1.0, 0.1639], ["Ga", 0.6667, 0.1667, 0.1639], ["Ga", 0.8333, 0.5, 0.1639], ["Ga", 0.0, 0.8333, 0.1639], ["Ga", 1.0, 0.3333, 0.1639], ["N", 0.0, 0.5, 0.1774], ["N", 0.1667, 0.8333, 0.1774], ["N", 0.0, 0.0, 0.1774], ["N", 0.1667, 0.3333, 0.1774], ["N", 0.3333, 0.6667, 0.1774], ["N", 0.3333, 0.1667, 0.1774], ["N", 0.5, 0.5, 0.1774], ["N", 0.6667, 0.8333, 0.1774], ["N", 0.5, 0.0, 0.1774], ["N", 0.6667, 0.3333, 0.1774], ["N", 0.8333, 0.6667, 0.1774], ["N", 0.8333, 0.1667, 0.1774], ["Ga", 0.0, 0.5, 0.2185], ["Ga", 0.1667, 0.8333, 0.2185], ["Ga", 0.0, 0.0, 0.2185], ["Ga", 0.1667, 0.3333, 0.2185], ["Ga", 0.3333, 0.6667, 0.2185], ["Ga", 0.3333, 0.1667, 0.2185], ["Ga", 0.5, 0.5, 0.2185], ["Ga", 0.6667, 0.8333, 0.2185], ["Ga", 0.5, 0.0, 0.2185], ["Ga", 0.6667, 0.3333, 0.2185], ["Ga", 0.8333, 0.6667, 0.2185], ["Ga", 0.8333, 0.1667, 0.2185], ["N", 0.1667, 0.6667, 0.232], ["N", 0.3333, 1.0, 0.232], ["N", 0.1667, 0.1667, 0.232], ["N", 0.3333, 0.5, 0.232], ["N", 0.5, 0.8333, 0.232], ["N", 0.5, 0.3333, 0.232], ["N", 0.6667, 0.6667, 0.232], ["N", 0.8333, 1.0, 0.232], ["N", 0.6667, 0.1667, 0.232], ["N", 0.8333, 0.5, 0.232], ["N", 0.0, 0.8333, 0.232], ["N", 1.0, 0.3333, 0.232], ["H", 0.3333, 1.0, 0.2534], ["H", 0.1667, 0.1667, 0.2534], ["H", 0.3333, 0.5, 0.2534], ["H", 0.5, 0.8333, 0.2534], ["H", 0.6667, 0.6667, 0.2534], ["H", 0.6667, 0.1667, 0.2534], ["H", 0.8333, 0.5, 0.2534], ["H", 0.0, 0.8333, 0.2534], ["H", 1.0, 0.3333, 0.2534], ["O", 0.5349, 0.9933, 0.6293], ["O", 0.6016, 0.324, 0.7656], ["O", 0.3051, 0.741, 0.6791], ["Ta", 0.9854, 0.3119, 0.652], ["N", 0.3571, 0.2465, 0.8602], ["N", 0.2921, 0.4786, 0.9098], ["O", 0.8382, 0.9982, 0.7415], ["Ta", 0.4477, 0.4408, 0.9215], ["N", 0.0785, 0.2611, 0.6845], ["Ta", 0.6548, 0.9564, 0.6504], ["O", 0.6647, 0.0373, 0.7878], ["N", 0.1104, 0.569, 0.9071], ["Nb", 0.036, 0.1697, 0.939], ["Nb", 0.9956, 0.428, 0.7133], ["N", 0.9972, 0.4997, 0.9596], ["O", 0.9809, 0.1769, 0.7882], ["O", 0.1819, 0.4594, 0.7248], ["Nb", 0.5031, 0.8376, 0.9439], ["O", 0.1455, 0.0385, 0.8004], ["Ta", 0.2239, 0.5441, 0.875], ["N", 0.6344, 0.3428, 0.6314], ["O", 0.5621, 0.7762, 0.6704], ["O", 0.8308, 0.1694, 0.6292], ["Nb", 0.2517, 0.945, 0.8068], ["O", 0.8212, 0.3063, 0.7754], ["Ta", 0.8025, 0.4636, 0.7608], ["O", 0.9935, 0.1501, 0.8978], ["N", 0.3304, 0.958, 0.9066], ["O", 0.8203, 0.7812, 0.7028], ["O", 0.6799, 0.3192, 0.9625], ["N", 0.8051, 0.0569, 0.6789], ["Ta", 0.1534, 0.177, 0.8779], ["O", 0.5498, 0.9917, 0.6915], ["Nb", 0.4177, 0.9177, 0.8775], ["O", 0.3249, 0.2979, 0.6796], ["O", 0.3408, 0.9734, 0.8413], ["O", 0.5589, 0.1191, 0.8743], ["O", 0.0464, 0.721, 0.6769], ["N", 0.3326, 0.7854, 0.7367], ["O", 0.1519, 0.7611, 0.7931], ["O", 0.3396, 0.2046, 0.6325], ["O", 0.8583, 0.1972, 0.9577], ["O", 0.1468, 0.8046, 0.9618], ["O", 0.3423, 0.1304, 0.964], ["O", 0.9271, 0.6523, 0.863], ["Ta", 0.8303, 0.3467, 0.9415], ["Nb", 0.5413, 0.2466, 0.8513], ["O", 0.2815, 0.7294, 0.8644], ["O", 0.3, 0.6548, 0.6275], ["O", 0.0832, 0.4994, 0.6776], ["Ta", 0.9369, 0.0804, 0.7044], ["O", 0.5754, 0.8804, 0.8514], ["Nb", 0.3546, 0.1233, 0.9261], ["N", 0.5636, 0.4449, 0.8287], ["O", 0.5812, 0.5875, 0.9031], ["N", 0.1505, 0.344, 0.9596], ["O", 0.5068, 0.2995, 0.9151], ["N", 0.1764, 0.2007, 0.7424], ["O", 0.8333, 0.5562, 0.7985], ["N", 0.0666, 0.0192, 0.6852], ["Nb", 0.5903, 0.7585, 0.8731], ["Ta", 0.4497, 0.8065, 0.7048], ["O", 0.559, 0.734, 0.7233], ["O", 0.0546, 0.0241, 0.6276], ["Ta", 0.5182, 0.3378, 0.6586], ["O", 0.7516, 0.7189, 0.848], ["N", 0.0001, 0.0237, 0.96], ["O", 0.5687, 0.1942, 0.8166], ["O", 0.014, 0.4837, 0.6293], ["Nb", 0.569, 0.1472, 0.7768], ["O", 0.2862, 0.3534, 0.8013], ["Ta", 0.6747, 0.1968, 0.7013], ["O", 0.5082, 0.993, 0.9607], ["Ta", 0.2543, 0.3423, 0.714], ["O", 0.8004, 0.6688, 0.6294], ["N", 0.7056, 0.853, 0.6266], ["O", 0.855, 0.6676, 0.9629], ["O", 0.4793, 0.4787, 0.9594], ["N", 0.132, 0.3034, 0.6306], ["O", 0.6475, 0.8298, 0.9611], ["Nb", 0.649, 0.6666, 0.6463], ["N", 0.5045, 0.824, 0.9031], ["O", 0.0986, 0.8586, 0.7338], ["O", 0.9927, 0.7991, 0.9104], ["O", 0.5017, 0.523, 0.6271], ["N", 0.3386, 0.6783, 0.96], ["Ta", 0.9936, 0.6815, 0.9402], ["N", 0.2281, 0.1915, 0.9163], ["Ta", 0.008, 0.8351, 0.6981], ["Ta", 0.1646, 0.7502, 0.7521], ["O", 0.1811, 0.3401, 0.8582], ["O", 0.7822, 0.8563, 0.8914], ["O", 0.0409, 0.4621, 0.8566], ["O", 0.8403, 0.2926, 0.9029], ["O", 0.7384, 0.5816, 0.7436], ["Ta", 0.1637, 0.1673, 0.6526], ["N", 0.5449, 0.2386, 0.689], ["O", 0.8475, 0.5113, 0.9176], ["O", 0.7895, 0.3781, 0.7236], ["O", 0.9214, 0.2381, 0.728], ["N", 0.6138, 0.5379, 0.6791], ["Ta", 0.1539, 0.1942, 0.7816], ["N", 0.3733, 0.0173, 0.7771], ["O", 0.4416, 0.4571, 0.7262], ["N", 0.0122, 0.5641, 0.7436], ["O", 0.1555, 0.7978, 0.6274], ["N", 0.4189, 0.5813, 0.8572], ["N", 0.7376, 0.397, 0.8582], ["Nb", 0.1945, 0.5213, 0.9389], ["Ta", 0.3809, 0.4096, 0.8378], ["Ta", 0.9132, 0.817, 0.8767], ["O", 0.0586, 0.9885, 0.8624], ["Nb", 0.8181, 0.1267, 0.7646], ["O", 0.8436, 0.3135, 0.68], ["Ta", 0.7603, 0.555, 0.8341], ["Nb", 0.6264, 0.6093, 0.7165], ["O", 0.641, 0.1168, 0.7404], ["Ta", 0.1655, 0.6649, 0.6495], ["Nb", 0.907, 0.4594, 0.8812]]}, "definitions": "The barrier for holes is the channel's valence edge less the insulator's, and that for electrons is the insulator's conduction edge less the channel's. By our own rule, the glass's valence edge passes over one filled level for every 20 anions, which in oxides usually puts it 0.2 to 0.7 eV under the highest, and with nitrogen can put it further. Its conduction edge passes over up to as many empty levels that are spread over fewer than ten atoms.", "run_times": ["r²SCAN and HSE06 on the channel's crystal (4 atoms): 11 s on 16 vCPUs (Intel Xeon).", "melt, quench and vibrations of the glass with PET-MAD, 6 runs (95 atoms): 1,783 to 2,959 s each on 4 vCPUs (AMD EPYC).", "r²SCAN relaxation of the glass in the DFT code, 6 runs (95 atoms): 259 to 1,347 s each on 16 vCPUs (Intel Xeon).", "levels of the glass in the DFT code, once with HSE06 and twice with dielectric-dependent PBE0, 6 runs (95 atoms): 275 to 413 s each on 16 vCPUs (Intel Xeon).", "melt and quench of the insulator on the channel with PET-MAD, 10 runs (287 atoms): 957 to 2,280 s each on 16 vCPUs (AMD EPYC, Intel Xeon).", "r²SCAN relaxation of the stack in the DFT code, 10 runs (377 atoms): 342 to 1,362 s each on 16 vCPUs (Intel Xeon)."]}